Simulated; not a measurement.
{"material": "amorphous SiO₂/largely crystalline HfO₂ with an oxide layer of 75% Sn and 25% Ca", "family": "dipole layers between amorphous silica and largely crystalline hafnia", "design": {"dopant": "Ca", "codopant": "Sn", "share": 75}, "added_cations_1e14_per_cm2": {"Ca": 1.81, "Sn": 5.44}, "method": "Learned potentials made this structure. NEP89 quenched the two films, and PET-MAD relaxed them, and then, with every mass set to 25 u, melted the middle of the stack at 5000 K, held it at 3200 K for 4.5 ps, cooled it to 1400 K in 9 ps and then to 100 K, and relaxed it. r²SCAN at 500 eV (PAW, Γ point, dipole correction) then relaxed it for up to 12 steps, towards 0.12 eV/Å. Atoms tagged 0 stayed where the potentials put them, and those tagged 2 moved as one body. The undoped stacks' and crystalline oxides' values were calculated beforehand in the DFT code, with the same PAW files. A threshold shift is the vacuum step of a blank, which is the same stack with a layer of HfO₂, less this stack's.", "check_against_measurements": "This method missed its check: for six elements, differences between mean shifts were 0.32 V off, where 0.25 was allowed and predicting no change gives 0.44. That supports a large change's direction, and not its size. The other quantities are unchecked. No measured shift was compared for Ca. No measured shift was compared for Sn.", "limits": "There is no silicon channel, gate metal or fixed charge, and the layer was put at the interface by hand. The potentials have no explicit long-range electrostatics. PET-MAD's energies favour large dipoles more than r²SCAN's do, so it probably exaggerates differences between layers. The slab's free faces can set its gap. The melt's height is fixed by an assumed volume for each oxide, which the added thickness mostly repeats.", "note": "This is one small glass. Its step scatters from glass to glass by 0.6 to 1.2 V, depending on the layer, so only the mean of many is a prediction. A state's shares are as the DFT code divides it among the atoms, and another division would give other shares.", "zero_of_the_shifts": "The blank only adds HfO₂ to HfO₂, which should shift nothing, yet its vacuum step lies 0.26 ± 0.05 V from that of the stack with no layer, for an unknown cause. So the zero of these shifts is unsure by about that much, and those from the blank were mostly more negative than the measured ones. This layer's mean shift is negative from the blank and positive from the stack with no layer, so the calculation doesn't show which way it moves a threshold.", "threshold_shift_of_all_cells_V": {"mean": -0.205, "standard_error": 0.081, "cells": 120, "mean_from_the_stack_with_no_layer": 0.043}, "r2SCAN": {"vacuum_step_hafnia_less_silica_eV": -0.098, "slab_gap_eV": 2.579, "highest_filled_state_shares": {"Si": 0.02, "O": 0.96, "Hf": 0.01, "Sn": 0.0, "Ca": 0.01}, "lowest_empty_state_shares": {"Si": 0.04, "O": 0.59, "Hf": 0.0, "Sn": 0.37, "Ca": 0.0}, "threshold_shift_V": -0.298, "largest_force_left_eV_per_angstrom": 2.523, "dopants": {"Ca": {"effective_coordination_number": 5.62, "oxygen_bond_angstrom": 2.395, "share_of_its_oxygens_on_Si": 0.5, "share_of_its_oxygens_on_Hf": 0.58}, "Sn": {"effective_coordination_number": 4.72, "oxygen_bond_angstrom": 2.013, "share_of_its_oxygens_on_Si": 0.65, "share_of_its_oxygens_on_Hf": 0.46}}, "Si_O_Si_bridges": 36, "oxygens_on_one_Si": 26, "O_O_bonds": 0}, "structure_from_the_learned_potentials": {"cell_angstrom": [10.5, 10.5, 30.0], "elements": "Si O O Si Si Si Si O O Si Si O Si O O O O O O Si O O Si O O O O Si O Si O Si O O O O O O Si O O O Si O Si O Si Si O Si O Si Si O O Si O O O O O O O Si O Si O O O O O O O O O O Hf O O O O O O Hf Hf O Hf Hf Hf Hf O Hf O O Hf Hf Hf O O O O O O Hf Hf O O O O O O O Hf O O Hf O O O O O Hf O Hf O O O O O O O Hf O Hf O Hf Hf O O O Hf O Hf Hf Sn O O Sn Ca O O O Sn O O O O Sn O Sn O O O Ca Sn O", "tags": "1110011111001010100011011001101010001010101110000111001010011011011101011112112112111111121112112111212211211121221112212111221212211211211122111111111111111111111111", "positions_angstrom": [[6.018, 2.561, 16.776], [8.878, 1.758, 15.324], [3.467, 2.491, 13.18], [3.596, 3.694, 6.592], [5.059, 10.08, 8.412], [10.28, 3.183, 12.731], [5.285, 5.087, 11.96], [6.306, 8.796, 11.477], [7.096, 0.969, 13.608], [3.084, 1.741, 17.086], [6.963, 6.134, 8.179], [6.933, 4.547, 8.47], [9.794, 8.319, 12.203], [4.485, 0.013, 5.201], [7.545, 5.486, 15.947], [4.47, 0.942, 7.715], [2.328, 0.996, 15.809], [0.477, 1.61, 7.859], [4.698, 9.013, 7.264], [1.615, 8.083, 7.05], [5.896, 3.362, 15.35], [10.17, 5.988, 9.318], [4.222, 6.594, 6.544], [8.79, 3.526, 13.44], [7.817, 3.723, 10.8], [10.227, 4.294, 7.201], [6.672, 10.283, 8.578], [4.872, 9.536, 11.412], [7.79, 1.021, 11.031], [5.058, 1.201, 6.198], [0.319, 4.493, 11.987], [3.952, 9.093, 5.8], [9.97, 0.063, 9.707], [4.401, 7.62, 5.264], [2.312, 8.982, 5.841], [0.42, 6.954, 6.978], [1.945, 7.081, 13.878], [8.428, 6.353, 7.476], [4.351, 3.359, 9.672], [5.656, 6.439, 7.287], [9.456, 9.902, 12.233], [4.059, 3.789, 8.139], [9.337, 0.597, 11.107], [3.365, 2.385, 10.518], [7.218, 3.248, 9.389], [4.502, 2.638, 5.748], [7.608, 0.792, 7.679], [0.862, 3.185, 7.676], [8.03, 2.126, 8.551], [7.073, 7.433, 11.024], [7.608, 2.798, 17.261], [3.437, 1.516, 11.909], [9.959, 5.845, 7.717], [2.048, 3.235, 6.576], [8.636, 7.552, 11.387], [10.395, 0.1, 8.112], [6.858, 7.102, 9.472], [1.39, 3.783, 9.102], [3.802, 5.15, 5.943], [4.427, 9.592, 9.83], [4.806, 0.57, 11.928], [8.996, 0.065, 7.25], [2.218, 0.453, 11.932], [0.505, 6.868, 14.673], [0.916, 9.347, 7.851], [7.611, 0.727, 15.108], [5.763, 2.575, 9.701], [4.553, 4.762, 10.544], [6.688, 1.162, 6.363], [6.404, 6.238, 11.891], [2.917, 7.122, 7.459], [3.88, 8.61, 12.437], [4.076, 0.206, 20.824], [0.117, 0.06, 16.988], [6.296, 1.044, 16.043], [6.786, 0.295, 24.799], [0.566, 3.857, 18.431], [9.018, 7.953, 17.772], [8.716, 6.072, 23.159], [4.753, 8.986, 19.078], [3.601, 5.456, 20.191], [9.98, 4.031, 22.417], [4.331, 6.356, 18.222], [8.962, 9.88, 18.011], [1.783, 9.385, 16.412], [2.03, 5.169, 18.035], [4.194, 3.791, 14.493], [5.218, 7.108, 20.004], [0.282, 2.325, 21.363], [5.314, 5.872, 23.668], [9.097, 7.453, 20.935], [5.587, 2.388, 21.836], [6.758, 6.746, 18.586], [3.627, 9.463, 23.627], [6.076, 10.274, 20.022], [10.359, 5.964, 21.868], [7.653, 7.65, 22.452], [6.635, 1.961, 20.071], [0.887, 9.984, 14.45], [2.264, 2.559, 18.258], [6.699, 4.873, 24.642], [0.727, 2.714, 13.944], [0.419, 7.572, 22.922], [5.546, 9.914, 23.608], [2.082, 6.738, 19.378], [6.602, 8.515, 20.824], [7.46, 2.738, 22.709], [5.989, 6.306, 21.816], [4.159, 5.6, 15.601], [0.22, 5.87, 19.753], [2.038, 2.535, 22.543], [7.938, 4.926, 20.232], [2.791, 0.606, 22.371], [6.112, 7.942, 23.779], [4.232, 3.032, 20.374], [8.729, 6.442, 19.084], [3.403, 7.857, 20.994], [6.432, 0.327, 21.991], [4.672, 4.158, 22.645], [7.026, 10.248, 18.293], [3.56, 6.603, 24.17], [2.94, 4.106, 21.657], [10.249, 5.484, 15.072], [2.705, 9.701, 19.615], [8.595, 9.329, 23.07], [9.939, 0.863, 22.514], [2.288, 8.242, 18.085], [8.951, 2.459, 24.748], [1.446, 3.653, 20.316], [1.887, 5.698, 22.136], [4.507, 1.349, 23.195], [3.764, 4.076, 18.587], [0.102, 3.04, 16.628], [8.229, 0.987, 23.629], [3.41, 8.948, 15.227], [10.274, 9.389, 21.601], [8.353, 4.114, 23.844], [9.692, 2.614, 19.622], [1.474, 0.652, 20.641], [0.625, 7.754, 16.005], [2.51, 7.73, 22.926], [1.505, 9.662, 22.675], [7.866, 3.283, 19.21], [8.963, 4.034, 15.772], [4.028, 7.218, 14.424], [5.795, 3.73, 12.717], [0.822, 8.234, 11.666], [1.979, 9.276, 12.937], [8.285, 7.622, 15.492], [4.714, 1.875, 17.636], [9.323, 10.086, 19.92], [3.34, 3.203, 16.183], [0.392, 1.385, 15.363], [10.084, 1.922, 11.71], [9.227, 4.77, 17.887], [1.103, 8.445, 20.255], [4.203, 5.599, 13.094], [1.198, 5.292, 10.386], [5.665, 4.104, 17.812], [7.355, 2.484, 12.343], [9.826, 7.618, 13.704], [8.084, 9.799, 15.698], [5.8, 7.651, 15.567], [5.281, 9.621, 16.822], [5.798, 5.982, 16.855], [2.986, 0.125, 17.831]]}, "structure_after_r2SCAN": {"cell_angstrom": [10.5, 10.5, 30.0], "elements": "Si O O Si Si Si Si O O Si Si O Si O O O O O O Si O O Si O O O O Si O Si O Si O O O O O O Si O O O Si O Si O Si Si O Si O Si Si O O Si O O O O O O O Si O Si O O O O O O O O O O Hf O O O O O O Hf Hf O Hf Hf Hf Hf O Hf O O Hf Hf Hf O O O O O O Hf Hf O O O O O O O Hf O O Hf O O O O O Hf O Hf O O O O O O O Hf O Hf O Hf Hf O O O Hf O Hf Hf Sn O O Sn Ca O O O Sn O O O O Sn O Sn O O O Ca Sn O", "tags": "1110011111001010100011011001101010001010101110000111001010011011011101011112112112111111121112112111212211211121221112212111221212211211211122111111111111111111111111", "positions_angstrom": [[6.106, 2.358, 16.691], [8.99, 1.613, 15.211], [3.546, 2.526, 13.082], [3.596, 3.694, 6.592], [5.059, 10.08, 8.412], [10.412, 3.01, 12.852], [5.366, 5.11, 11.934], [6.39, 8.829, 11.428], [7.179, 0.849, 13.508], [3.178, 1.554, 17.094], [6.963, 6.134, 8.179], [6.933, 4.547, 8.47], [9.901, 8.326, 12.203], [4.485, 0.013, 5.201], [7.62, 5.31, 15.912], [4.47, 0.942, 7.715], [2.398, 0.805, 15.828], [0.477, 1.61, 7.859], [4.698, 9.013, 7.264], [1.615, 8.083, 7.05], [5.953, 3.154, 15.246], [10.09, 5.954, 9.346], [4.222, 6.594, 6.544], [8.882, 3.391, 13.332], [8.228, 3.731, 10.638], [10.227, 4.294, 7.201], [6.672, 10.283, 8.578], [4.935, 9.541, 11.387], [7.944, 1.115, 10.996], [5.058, 1.201, 6.198], [0.582, 4.378, 12.192], [3.952, 9.093, 5.8], [10.023, 0.05, 9.698], [4.401, 7.62, 5.264], [2.312, 8.982, 5.841], [0.42, 6.954, 6.978], [2.049, 6.954, 13.84], [8.428, 6.353, 7.476], [4.406, 3.404, 9.692], [5.656, 6.439, 7.287], [9.541, 9.925, 12.234], [4.059, 3.789, 8.139], [9.462, 0.599, 11.11], [3.425, 2.361, 10.445], [7.302, 3.278, 9.365], [4.502, 2.638, 5.748], [7.608, 0.792, 7.679], [0.862, 3.185, 7.676], [8.03, 2.126, 8.551], [7.152, 7.47, 10.997], [7.702, 2.619, 17.193], [3.511, 1.503, 11.859], [9.959, 5.845, 7.717], [2.048, 3.235, 6.576], [8.725, 7.606, 11.332], [10.395, 0.1, 8.112], [6.906, 7.128, 9.442], [1.39, 3.783, 9.102], [3.802, 5.15, 5.943], [4.441, 9.58, 9.815], [4.903, 0.595, 11.854], [8.996, 0.065, 7.25], [2.312, 0.424, 11.932], [0.595, 6.736, 14.604], [0.916, 9.347, 7.851], [7.745, 0.555, 14.986], [5.874, 2.683, 9.838], [4.568, 4.812, 10.539], [6.688, 1.162, 6.363], [6.524, 6.223, 11.822], [2.917, 7.122, 7.459], [3.978, 8.618, 12.388], [4.134, 0.054, 20.812], [0.176, -0.144, 17.004], [6.468, 0.864, 15.948], [6.825, 0.136, 24.791], [0.66, 3.684, 18.457], [9.135, 7.815, 17.821], [8.755, 5.912, 23.151], [4.822, 8.832, 19.051], [3.603, 5.327, 20.201], [10.019, 3.872, 22.41], [4.47, 6.083, 18.239], [9.055, 9.724, 18.12], [1.848, 9.192, 16.451], [2.077, 5.036, 18.059], [4.226, 3.682, 14.543], [5.264, 6.965, 19.999], [0.321, 2.152, 21.36], [5.352, 5.712, 23.66], [9.114, 7.255, 20.921], [5.629, 2.231, 21.837], [6.847, 6.642, 18.535], [3.665, 9.304, 23.619], [6.134, 10.116, 20.015], [10.396, 5.8, 21.894], [7.691, 7.49, 22.445], [6.682, 1.775, 20.051], [0.945, 9.854, 14.428], [2.39, 2.424, 18.252], [6.737, 4.714, 24.634], [0.846, 2.521, 14.006], [0.457, 7.413, 22.915], [5.585, 9.755, 23.6], [2.063, 6.591, 19.439], [6.65, 8.354, 20.805], [7.499, 2.579, 22.701], [6.014, 6.153, 21.789], [4.205, 5.448, 15.637], [0.242, 5.657, 19.78], [2.077, 2.375, 22.536], [7.898, 4.731, 20.126], [2.829, 0.447, 22.363], [6.15, 7.783, 23.771], [4.301, 2.913, 20.359], [8.784, 6.269, 19.092], [3.442, 7.722, 20.963], [6.47, 0.168, 21.983], [4.711, 3.999, 22.637], [7.123, 10.079, 18.267], [3.598, 6.444, 24.163], [2.977, 3.948, 21.667], [10.335, 5.336, 14.977], [2.753, 9.523, 19.641], [8.634, 9.17, 23.062], [9.978, 0.704, 22.506], [2.338, 8.051, 18.088], [8.99, 2.299, 24.74], [1.51, 3.47, 20.315], [1.926, 5.538, 22.128], [4.545, 1.19, 23.187], [3.837, 3.977, 18.616], [0.177, 2.84, 16.655], [8.267, 0.828, 23.621], [3.47, 8.828, 15.216], [10.317, 9.216, 21.651], [8.391, 3.955, 23.836], [9.735, 2.454, 19.605], [1.534, 0.503, 20.64], [0.665, 7.598, 15.954], [2.548, 7.571, 22.918], [1.544, 9.502, 22.667], [7.895, 3.068, 19.166], [9.074, 3.91, 15.85], [4.084, 7.078, 14.512], [5.964, 3.733, 12.563], [0.92, 8.28, 11.658], [2.121, 9.234, 12.958], [8.442, 7.46, 15.553], [4.833, 1.533, 17.479], [9.342, 9.956, 19.995], [3.415, 2.999, 16.151], [0.468, 1.191, 15.433], [10.307, 1.966, 11.576], [9.338, 4.638, 17.831], [1.107, 8.291, 20.244], [4.347, 5.567, 13.11], [0.114, 4.46, 10.408], [5.713, 3.849, 17.735], [7.387, 2.419, 12.36], [9.91, 7.505, 13.633], [8.217, 9.606, 15.456], [5.856, 7.484, 15.589], [5.382, 9.529, 16.82], [5.908, 5.806, 16.86], [2.999, -0.043, 17.869]]}, "run_times": ["melt and quench of 2 cells with the learned potential PET-MAD, 64 runs (166 atoms): 2,030 to 5,473 s each on 4 vCPUs (AMD EPYC, Intel Xeon).", "r²SCAN relaxation, 126 runs (166 atoms): 122 to 878 s each on 16 vCPUs (AMD EPYC, Intel Xeon).", "HSE06 single point, 4 runs (166 atoms): 543 to 712 s each on 16 vCPUs (AMD EPYC, Intel Xeon)."]}